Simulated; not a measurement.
{"series": "The ions of SiMe₄₋ₙ(CF3)ₙ, in the gas", "what_changes": "the number of Me ligands that CF3 replaces, n", "about": "These values are gathered from the members' own records, and the series may have further members that aren't given here. A pair of members is compared in the methods that have both. The methods disagree on it if two put it in opposite orders, each by more than any stated margin, and it's otherwise too close to tell if one is within that margin. Signs are counted likewise. A percentage is null where the mean size is within the margin. Agreement between methods doesn't show that they're right.", "quantities": [{"quantity": "the vertical ionisation energy, in eV", "methods_and_checks": ["Single points in PySCF, in a triple-zeta basis with diffuse functions (quadruple zeta for CCSD(T)), on ωB97X-D3(BJ) structures, with a shared spin–orbit shift and, unless the value is vertical, zero-point energy. A member may never have been made. The check that follows covers only the members that are marked as within it. On 58 measured vertical ionisation energies of main-group molecules (all closed-shell, and mostly halides, hydrides and organics), ωB97M-V is off by a mean of 0.14 eV (1.3%), which passes the limit of 3% that was set beforehand, as do its trends."], "members": [{"member": "SiMe4", "ωB97M-V": 10.4, "PBE0-D3(BJ)": 10.12, "r²SCAN-D4": 9.9, "B2GP-PLYP-D3(BJ)": 10.42, "CCSD(T)": 10.64}, {"member": "SiMe3(CF3)", "ωB97M-V": 11.13, "PBE0-D3(BJ)": 10.81, "r²SCAN-D4": 10.47, "B2GP-PLYP-D3(BJ)": 11.18, "CCSD(T)": 11.37}, {"member": "Si(CF3)4", "note": "ωB97M-V probably spreads the hole over the fluorines too widely. For 112 smaller fluorides where r²SCAN is similarly low, its vertical ionisation energy was a median 0.31 eV (2%) below CCSD(T)'s, and mostly 0.1 to 0.5 eV.", "ωB97M-V": 12.85, "PBE0-D3(BJ)": 12.38, "r²SCAN-D4": 11.78, "B2GP-PLYP-D3(BJ)": 12.9}], "agreement": {"margin": 0.05, "all methods": {"on_each_member's_sign": {"agree": 3, "disagree": 0}, "on_each_pair's_order": {"agree": 3, "disagree": 0}}, "PBE0-D3(BJ) against ωB97M-V": {"on_each_member's_sign": {"agree": 3, "disagree": 0}, "on_each_pair's_order": {"agree": 3, "disagree": 0}, "mean_difference": -0.357, "mean_absolute_difference_as_percent_of_the_mean_size": 3.1, "mean_absolute_difference_in_changes_between_members_as_percent_of_their_mean_size": 7.8}, "r²SCAN-D4 against ωB97M-V": {"on_each_member's_sign": {"agree": 3, "disagree": 0}, "on_each_pair's_order": {"agree": 3, "disagree": 0}, "mean_difference": -0.743, "mean_absolute_difference_as_percent_of_the_mean_size": 6.5, "mean_absolute_difference_in_changes_between_members_as_percent_of_their_mean_size": 23.3}, "B2GP-PLYP-D3(BJ) against ωB97M-V": {"on_each_member's_sign": {"agree": 3, "disagree": 0}, "on_each_pair's_order": {"agree": 3, "disagree": 0}, "mean_difference": 0.04, "mean_absolute_difference_as_percent_of_the_mean_size": 0.3, "mean_absolute_difference_in_changes_between_members_as_percent_of_their_mean_size": 1.2}, "CCSD(T) against ωB97M-V": {"on_each_member's_sign": {"agree": 2, "disagree": 0}, "on_each_pair's_order": {"agree": 1, "disagree": 0}, "mean_difference": 0.24, "mean_absolute_difference_as_percent_of_the_mean_size": 2.2, "mean_absolute_difference_in_changes_between_members_as_percent_of_their_mean_size": 0.0}}}, {"quantity": "the adiabatic ionisation energy, in eV", "methods_and_checks": ["Single points in PySCF, in a triple-zeta basis with diffuse functions (quadruple zeta for CCSD(T)), on ωB97X-D3(BJ) structures, with a shared spin–orbit shift and, unless the value is vertical, zero-point energy. A member may never have been made. Each ion has the lowest form that any start reached. Other isomers weren't searched for, and may lie lower. The check that follows covers only the members that are marked as within it. On 34 measured adiabatic ionisation energies of main-group molecules (mostly small hydrides, halides and alkyls, and none of Ga, In, Sn or Zn), ωB97M-V is off by a mean of 0.16 eV (1.6%), which passes the limit of 3% that was set beforehand, as do its trends."], "members": [{"member": "SiMe4", "ωB97M-V": 9.32, "PBE0-D3(BJ)": 9.18, "r²SCAN-D4": 9.07, "B2GP-PLYP-D3(BJ)": 9.29, "CCSD(T)": 9.43}, {"member": "SiMe3(CF3)", "ωB97M-V": 9.76, "PBE0-D3(BJ)": 9.54, "r²SCAN-D4": 9.45, "B2GP-PLYP-D3(BJ)": 9.76, "CCSD(T)": 9.94}, {"member": "Si(CF3)4", "note": "In ωB97M-V the form found of Si(CF3)4⁺ lies 1.77 eV above Si(CF3)3⁺ (rearranged) and CF3, so it's at best metastable, and a loose complex of those would be lower.", "ωB97M-V": 11.65, "PBE0-D3(BJ)": 11.37, "r²SCAN-D4": 11.2, "B2GP-PLYP-D3(BJ)": 11.7}], "agreement": {"margin": 0.05, "all methods": {"on_each_member's_sign": {"agree": 3, "disagree": 0}, "on_each_pair's_order": {"agree": 3, "disagree": 0}}, "PBE0-D3(BJ) against ωB97M-V": {"on_each_member's_sign": {"agree": 3, "disagree": 0}, "on_each_pair's_order": {"agree": 3, "disagree": 0}, "mean_difference": -0.213, "mean_absolute_difference_as_percent_of_the_mean_size": 2.1, "mean_absolute_difference_in_changes_between_members_as_percent_of_their_mean_size": 6.0}, "r²SCAN-D4 against ωB97M-V": {"on_each_member's_sign": {"agree": 3, "disagree": 0}, "on_each_pair's_order": {"agree": 3, "disagree": 0}, "mean_difference": -0.337, "mean_absolute_difference_as_percent_of_the_mean_size": 3.3, "mean_absolute_difference_in_changes_between_members_as_percent_of_their_mean_size": 8.6}, "B2GP-PLYP-D3(BJ) against ωB97M-V": {"on_each_member's_sign": {"agree": 3, "disagree": 0}, "on_each_pair's_order": {"agree": 3, "disagree": 0}, "mean_difference": 0.00667, "mean_absolute_difference_as_percent_of_the_mean_size": 0.3, "mean_absolute_difference_in_changes_between_members_as_percent_of_their_mean_size": 3.4}, "CCSD(T) against ωB97M-V": {"on_each_member's_sign": {"agree": 2, "disagree": 0}, "on_each_pair's_order": {"agree": 1, "disagree": 0}, "mean_difference": 0.145, "mean_absolute_difference_as_percent_of_the_mean_size": 1.5, "mean_absolute_difference_in_changes_between_members_as_percent_of_their_mean_size": 15.9}}}, {"quantity": "the peak of the total cross section for ionisation by electrons, in Å²", "methods_and_checks": ["The binary-encounter-Bethe (BEB) model, on PySCF's Hartree–Fock orbitals with its threshold moved to DFT's ionisation energy, or on G₀W₀'s levels from ωB97X-D3(BJ). Both have core potentials beyond Ne. On 13 measured peak cross sections of main-group molecules (etchants, CO2 and halides of Si, Ga, Ge and Sn), BEB on Hartree–Fock's levels is off by a mean of 1.54 Å² (20.6%), and it misses the limits that were set beforehand (20% in values, 50% in their differences, and 85% of those with the right sign). On those 13, BEB on G₀W₀'s levels is off by 22.7%, and misses the limits too. On 7 more (alcohols, oxides of nitrogen and C2H2), which are too few to judge, the two are off by 12.5% and 20.6%, or 16.1% and 19.5% with a rough value for SiMe4."], "members": [{"member": "SiMe4", "BEB on Hartree–Fock's levels": 15.5, "BEB on G₀W₀'s levels": 16.5}, {"member": "SiMe3(CF3)", "BEB on Hartree–Fock's levels": 15.1, "BEB on G₀W₀'s levels": 17.0}, {"member": "Si(CF3)4", "BEB on Hartree–Fock's levels": 18.0, "BEB on G₀W₀'s levels": 21.5}], "agreement": {"BEB on G₀W₀'s levels against BEB on Hartree–Fock's levels": {"on_each_member's_sign": {"agree": 3, "disagree": 0}, "on_each_pair's_order": {"agree": 2, "disagree": 1}, "mean_difference": 2.13, "mean_absolute_difference_as_percent_of_the_mean_size": 13.2, "mean_absolute_difference_in_changes_between_members_as_percent_of_their_mean_size": 86.2}}}, {"quantity": "the mean static electronic polarisability, in Å³", "methods_and_checks": ["ωB97M-V without its VV10 term, in PySCF, with all electrons in x2c-TZVPPall and diffuse functions. The polarisability is the electronic part alone, from the dipole in small static fields. The check that follows covers only the members that are marked as within it. On 16 measured polarisabilities (of hydrides, halides, three metallocenes and OsO4), ωB97M-V is off by a mean of 0.31 Å³ (3.6%), which passes the limit of 6% that was set beforehand, as do its trends."], "members": [{"member": "SiMe4", "ωB97M-V": 11.6}, {"member": "SiMe3(CF3)", "ωB97M-V": 11.7}, {"member": "Si(CF3)4", "ωB97M-V": 12.7}]}]}